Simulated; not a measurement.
{"formula": "LiMg3Ag", "space_group": "Cmcm", "property": "orbital make-up of the electronic states", "method": {"name": "r²SCAN, with Löwdin's projections of the states", "program": "our DFT code", "known_error": "In our tests on 61 crystals, our DFT code and VASP agreed within 0.05 eV on a centre and 1 point on a share nine times in ten, but another choice of orbitals often changes a share by 10 to 60% of itself, and typically moves a centre by 0.1 eV, or by 0.3 for an early metal's d and 0.7 for a metal's p."}, "notes": ["Our DFT code projects the states on free atoms' orbitals, made orthogonal by Löwdin's method, and our own script averages over energy, so counts and shares are approximate.", "A shell's centre is the mean energy of the middle 80% of its filled states, over all its element's atoms, and its marks are the means around their 10% and 90% points. Its count includes its share of the bonds, so a formally empty shell has one too.", "Energies are from the Fermi level, and states are counted down to −12 eV. A shell may have gaps between its marks, so its centre is a mean and needn't be a level. Weight in a distant band can pull a mark far out, and the centre too.", "Densities of states are of both spins, and are converged to about 5%, except beside narrow peaks and in dips. Those at the Fermi level are averaged over about 0.1 eV, so beside a steep edge they take in its tail."], "caution": "Some of these results are doubtful; see the notes after them.", "structure": {"cell": {"a": 4.736, "b": 17.032, "c": 4.736}, "sites": [["Li", "4c", 0, 0.1561, 0.25], ["Mg", "4c", 0, 0.5589, 0.25], ["Mg", "4c", 0, 0.7498, 0.25], ["Mg", "4c", 0, 0.9403, 0.25], ["Ag", "4c", 0, 0.3462, 0.25]], "relaxed_in": "r²SCAN", "starting_structure": "a calculated one from the Alexandria database"}, "values": {"filled_shells": {"Ag 4d": {"electrons_per_atom": 9.9, "centre_eV": -5.32, "lower_mark_eV": -5.6, "upper_mark_eV": -5.0}}, "states_at_the_fermi_level_per_eV_per_atom": 0.3, "mean_states_per_eV_per_atom_in_ranges_from_the_fermi_level": {"−1.5 to 0 eV": 0.35, "−0.3 to 0 eV": 0.31, "0 to 0.3 eV": 0.29, "0 to 1.5 eV": 0.24}, "shares_at_the_fermi_level_percent": {"Ag 4d": 1, "the rest": 99}, "states_at_the_fermi_level_per_eV_per_atom_of_its_element": {"Ag 4d": 0.022}}, "ground_state": {"method": "r²SCAN", "program": "our DFT code", "energy_above_hull_meV_per_atom": 0, "magnetic_order": "none"}, "notes_on_the_results": {"notes": ["Within 1.5 eV of the Fermi level the density of states, per eV and atom and averaged over about 0.1 eV, is highest (0.39) at −0.85 eV. Within 1.5 eV of the Fermi level it is lowest (0.19) at +0.95 eV.", "The rest of the states lies in shells that aren't named, such as most elements' outer s, or in no orbital, as between the atoms. At the Fermi level it is so large that the named shells are a poor description. Most metals' empty p shells aren't projected on, so their neighbours' counts and shares take in part of that weight."]}, "run_times": {"this_property": ["Our DFT code, r²SCAN single point with density of states (10 atoms, 8×8×8 k-mesh, 3,150-point k-mesh for the density of states): 17 s on 16 vCPUs (AMD EPYC)."]}}